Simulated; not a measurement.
{"formula": "Zn3MnO4", "space_group": "I-42m", "property": "Bader charges", "method": {"name": "r²SCAN+U (U = 1.7 eV on Mn), with Bader's analysis of the density", "program": "our DFT code", "known_error": "In our tests on over 100 crystals, our DFT code's and VASP's mean charges of an element differed by 0.01 e in the median, and by about 0.3 e at most, in perchlorates, where our DFT code's match a calculation with all the electrons."}, "notes": ["A Bader charge is not an oxidation state: in a salt it's usually smaller, and in an alloy it also counts how the atoms share the space.", "Our own script averages the atoms' charges, and gives any maximum of the density on a bond between two like atoms of a non-metal or metalloid to those atoms.", "The remaining notes are on the crystal's structure and ground state.", "In our tests on oxides of divalent Mn or Ni, the gap in r²SCAN with a U was mostly too narrow, by up to 1.8 eV.", "r²SCAN+U can choose the wrong magnetic order, or give one to a crystal that really has none."], "caution": "The crystal's structure or ground state is in some doubt; see the notes after the results.", "structure": {"cell": {"a": 4.607, "c": 9.19}, "sites": [["Zn", "2a", 0, 0, 0], ["Zn", "4d", 0, 0.5, 0.25], ["Mn", "2b", 0, 0, 0.5], ["O", "8i", 0.2423, 0.2423, 0.1284]], "relaxed_in": "r²SCAN+U (U = 1.7 eV on Mn)", "starting_structure": "a calculated one from the Alexandria database"}, "values": {"mean_charges_e": {"Zn": 1.27, "Mn": 1.45, "O": -1.31}, "mean_basin_volumes_Å3": {"Zn": 10.6, "Mn": 11.7, "O": 13.5}}, "ground_state": {"method": "r²SCAN+U", "program": "our DFT code", "energy_above_hull_meV_per_atom": 22, "magnetic_order": "antiferromagnetic"}, "notes_on_the_results": {"notes": ["The remaining notes are on the crystal's structure and ground state.", "Another structure of this formula, one from Alexandria in space group Pmn2_1, lies 10 meV per atom below the crystal."]}, "run_times": {"this_property": ["Our DFT code, r²SCAN+U single point with Bader charges (16 atoms, 216 k-points, spin-polarised): 49 s on 16 vCPUs (Intel Xeon)."]}}